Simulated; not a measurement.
{"formula": "ZrSe2", "space_group": "P-3m1", "property": "an insulator's optical gap, which is its quasiparticle gap less the exciton's binding", "method": {"name": "G₀W₀ with the Wannier–Mott model, starting from the crystal as relaxed in r²SCAN+rVV10", "program": "dft", "as_run": ["Optical gap by G₀W₀, with the Wannier–Mott model in place of the Bethe–Salpeter equation, in the DFT code, from r²SCAN's states on its structure from r²SCAN+rVV10. Spin–orbit coupling, phonons and the ions' screening are left out."], "by_quantity": ["optical gap: G₀W₀ and the Wannier–Mott model, for the lowest exciton, which may be dark or indirect; estimated for the indirect exciton, with the direct one at 1.98 eV, and with the binding by the Wannier–Mott model"], "in_general": "The lowest singlet exciton's binding energy is taken off G₀W₀'s gap from r²SCAN, which copper can make 1 eV too low. Spin–orbit coupling, phonons and the ions' screening are left out. The result missed 45 measured optical gaps above 3 eV by 0.4 eV on average, against HSE06's 0.8. It was 0.3 eV too high in d⁰ and f⁰ oxides under 5 eV, probably partly because our basis is incomplete, and averaged 0.3 too low above 5 eV. The DFT code calculates the quasiparticle levels and solves the equation. Our own scripts extrapolate both in k-points and basis, subtract the binding from the gap, and solve the Wannier–Mott model for an exciton that is too wide.", "caveats": ["No parameter was fitted to measurement, but r²SCAN is G₀W₀'s usual start here because it came nearest to measured gaps in tests, which may have included this crystal."]}, "notes": ["Optical gap by G₀W₀, with the Wannier–Mott model in place of the Bethe–Salpeter equation, in the DFT code, from r²SCAN's states on its structure from r²SCAN+rVV10. Spin–orbit coupling, phonons and the ions' screening are left out."], "caution": "Some of these results are doubtful; see the notes after them.", "structure": {"cell": {"a": 3.788, "c": 6.183}, "sites": [["Zr", "1a", 0, 0, 0], ["Se", "2d", "1/3", "2/3", 0.2537]], "relaxed_in": "r²SCAN+rVV10", "starting_structure": "a calculated one from the Materials Project"}, "values": {"optical_gap_by_G₀W₀_and_the_Wannier–Mott_model_in_eV": "1.17 (estimated for the indirect exciton, with the direct one at 1.98 eV, and with the binding by the Wannier–Mott model)", "energy_of_the_lowest_direct_exciton_by_G₀W₀_and_the_Wannier–Mott_model_in_eV": 1.98, "excess_of_the_least_direct_gap_over_the_band_gap_by_G₀W₀_before_the_exciton_in_eV": 0.8, "binding_energy_of_the_exciton_that_the_optical_gap_counts_in_eV": "0.04 (by the Wannier–Mott model)", "band_gap_by_G₀W₀_before_the_exciton_in_eV": 1.21, "is_found_to_have_a_dark_or_weak_lowest_exciton_with_no_bright_line_within_0.4_eV_(counted_as_no_if_its_brightness_isn't_calculated)": false}, "notes_on_the_results": {"notes": ["Band gap by G₀W₀: 1.21 eV, indirect, from Γ to L. The least direct gap is 2.02 eV, at Γ.", "The bands' curvature at r²SCAN's least direct gap suggests, by its mean over directions, an exciton with a radius of 24 Å, too wide for the equation's k-meshes, so the equation wasn't tried. The Wannier–Mott model stands in, with r²SCAN's masses and an electronic permittivity of 10.65 by perturbation theory. It gives a binding energy of 0.04 eV. The model is solved variationally, with a hydrogen-like orbit that has its own radius along each axis, since a mean over directions would bind this exciton too weakly. The exciton's brightness isn't calculated.", "Optical gap: 1.17 eV, with a numerical error of about 0.07 eV. That is an estimate of the indirect exciton's energy. Only the direct exciton is calculated, which lies at 1.98 eV, and the indirect one is taken to be bound as strongly. Light makes an indirect exciton only with a phonon, so absorption begins weakly."], "on_the_method": {"caveats": ["The bands' curvature at r²SCAN's least direct gap suggests, by its mean over directions, an exciton with a radius of 24 Å, too wide for the equation's k-meshes, so the equation wasn't tried. The Wannier–Mott model stands in, with r²SCAN's masses and an electronic permittivity of 10.65 by perturbation theory. It gives a binding energy of 0.04 eV.", "Optical gap: 1.17 eV, with a numerical error of about 0.07 eV. That is an estimate of the indirect exciton's energy."], "uncertainty_of_the_calculation": {"optical gap": "0.07 eV"}}}, "run_times": {"this_calculation": ["G₀W₀@r²SCAN quasiparticle energies with their ground state, 5 runs (3 atoms): from 7 s (2×2×2 k-mesh, 196 bands, 100 eV screening cutoff) to 40 s (2×2×2 k-mesh, 1,418 bands, 400 eV screening cutoff) on 4 vCPUs (Intel Xeon), summing to 94 s.", "G₀W₀@r²SCAN quasiparticle energies with their ground state (3 atoms, 240 k-points, 196 bands, 100 eV screening cutoff): 15 s on 16 vCPUs (Intel Xeon).", "r²SCAN+rVV10 single point with band energies (3 atoms, 320 k-points, bands at 45 k-points): 7 s on 4 vCPUs (Intel Xeon).", "r²SCAN single point, 2 runs (3 atoms): 5 s (144 k-points) and 7 s (576 k-points) on 4 vCPUs (Intel Xeon).", "r²SCAN single point with band energies, 4 runs (3 atoms): from 4 s (320 k-points, bands at 12 k-points) to 9 s (320 k-points, bands at 33 k-points) on 4 vCPUs (Intel Xeon), summing to 29 s.", "r²SCAN DFPT permittivity and Born charges with their ground state (3 atoms, 756 k-points, 3,360-point k-mesh for the field's response in a reduced basis): 4.0 min on 16 vCPUs (Intel Xeon).", "Together these used 77 vCPU-minutes."]}}